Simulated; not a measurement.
{"formula": "Ni3V2Se8", "space_group": "Pbam", "property": "refractive index and optical absorption", "method": {"name": "r²SCAN by independent particles, moved to HSE06's gap, without excitons, local fields, phonons or spin–orbit coupling", "program": "dft", "known_error": "In our tests on 54 crystals with direct gaps over 1.2 eV, it missed the refractive index measured below the gap by 3% on average, while Abbe numbers were about a quarter too high, and absorption near the edge was often only half the measured."}, "notes": ["The onsets share the error of HSE06's gap. In our tests on eight compounds of Cr, Fe, Co or Ni without moments, HSE06's gap was always wider than the measured one, by 0.5 to 2.3 eV, about as much as it lay above plain r²SCAN's."], "caution": "The crystal's structure or ground state is in some doubt; see the notes after the results.", "structure": {"cell": {"a": 10.497, "b": 14.609, "c": 3.408}, "sites": [["Ni", "2a", 0, 0, 0], ["Ni", "4g", 0.1419, 0.2716, 0], ["V", "4h", 0.1941, 0.8736, 0.5], ["Se", "4g", 0.0239, 0.8434, 0], ["Se", "4g", 0.2187, 0.9972, 0], ["Se", "4h", 0.0732, 0.3687, 0.5], ["Se", "4h", 0.2329, 0.7101, 0.5]], "relaxed_in": "r²SCAN", "starting_structure": "a guess, made by putting other elements into another crystal's structure, and relaxing or resizing it with learned potentials"}, "values": {"refractive_index_at_long_wavelengths": 4.32, "electronic_permittivity": 18.6, "refractive_index_at_589_nm": 3.8, "refractive_index_at_589_nm_by_polarisation": {"along a": 3.79, "along b": 3.29, "along c": 4.27}, "birefringence_at_long_wavelengths": 0.119, "birefringence_at_589_nm": 0.978, "abbe_number": null, "onset_of_direct_absorption_at_1_per_μm_eV": 0.82, "onset_above_band_gap_eV": 0.19, "onset_of_direct_absorption_at_10_per_μm_eV": 0.98, "direct_absorption_at_589_nm_per_μm": 38, "efficiency_of_an_ideal_solar_cell_0.5_μm_thick_by_direct_absorption_percent": 17.6}, "ground_state": {"method": "r²SCAN", "program": "dft", "energy_above_hull_meV_per_atom": 0, "magnetic_order": "none"}, "notes_on_the_results": {"notes": ["Every transition is moved up by 0.33 eV, which makes the least direct gap 0.80 eV, as in HSE06. The band gap in HSE06 is 0.63 eV, and without phonons nothing is absorbed between the two.", "The transition across r²SCAN's least direct gap, at Γ, is forbidden or nearly so: its Kane energy 2|p|²/m is under 0.01 eV. The first transition at that point whose mean Kane energy is 1 eV or more lies 1.52 eV higher.", "Some polarisation reaches 1 per μm at 0.80 eV, and at 0.91 eV all of them do, a spread of 0.11 eV. By axis, it is first reached at 0.80 eV along a, 0.84 eV along b and 0.91 eV along c.", "Up to 8 eV, the mean ε₂, smoothed by 0.1 eV, has peaks of 16 at 1.2 eV, 16 at 1.9 eV and 16 at 2.4 eV.", "Light of 589 nm lies above the direct gap, so the index there is the real part of a complex one, which we haven't tested and which can change fast with the wavelength. The mean index doesn't rise from 656 nm to 486, where it is 4.18 and 3.28, so it has no Abbe number.", "Sunlight (AM1.5G) offers 61.3 mA/cm² above the band gap of 0.63 eV, of which a film 500 nm thick on a mirror, with no reflection at its front, absorbs 53.7 by direct transitions. With only the radiative loss of a perfect absorber with that gap, a film's efficiency would be 17.6%.", "The remaining notes are on the crystal's structure and ground state.", "In r²SCAN, a gap as narrow as this crystal's is often half the real one, or less."]}, "run_times": {"this_property": ["HSE06 single point with band energies (26 atoms, 32 k-points, bands at 10 k-points): 2.1 min on 32 vCPUs (Intel Xeon).", "HSE06 single point (26 atoms, 32 k-points): 72 s on 32 vCPUs (Intel Xeon).", "r²SCAN single point with independent-particle optics (26 atoms, 72 k-points, 358 bands, k·p interpolation between the k-points): 86 s on 16 vCPUs (Intel Xeon).", "r²SCAN single point with independent-particle optics (26 atoms, 72 k-points, 1 k-point for the optics, 82 empty bands): 72 s on 16 vCPUs (Intel Xeon).", "Together these used 2.5 vCPU-hours."]}}